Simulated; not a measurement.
{"material": "Re(0001) on Al₂O₃(100) (β-gallia structure)", "family": "metal films on oxides and halides", "design": {"metal": "Re(0001)", "substrate": "theta-Al2O3(100)"}, "interface": "Re(0001) on Al₂O₃(100) (β-gallia structure)", "metal_structure": "hcp", "model": "A clean film on a clean face, at 0 K. It is strained to a common cell with at least six of its atoms to a layer, and never to a smaller one or a multiple of that, even where the two lattices match, so it usually meets the face at many different sites. The work of adhesion is the work to part them, or twice the metal's surface energy if that is less. The contact angle follows from it by the Young–Dupré equation.", "method": "r²SCAN+rVV10 with PAW at 450 eV, in the DFT code. The learned potential PET-MAD searched for the face's reconstruction and the film's placing, and DFT relaxed the lowest that it found, with the ceramic's lower half held and the film's outer layers rigid. There is no dipole correction. Each material's crystal and surface energy, and an insulator's band edges, were calculated once beforehand, and aren't among this design's timed runs.", "check_against_measurements": {"summary": "The work of adhesion was compared with published wetting, mostly read at second hand (Harding 1970, Ogino 1973, Li 1992, Gladkikh 2015, and others). Nearly all is of liquid drops, whose works were divided by 0.78, the median ratio of the liquids' measured tensions to the calculated surface energies. On 46 pairs, changes were 0.73 J/m² off, against 0.84 for predicting none, but changes of substrate alone were no better than predicting none, and Fe, Co and Ni on silica came out about 1 J/m² too low. So the least change is supported only for a change of metal. A single contact angle, fitted to all pairs, does better, at 0.60. Pairs that reacted in the laboratory were left out, though some are allowed here, such as Ti on MgO. The angle was not scored, and the height and the barrier are unchecked. Three pairs that were found later, on Y₂O₃ and BaTiO₃, were missed by 0.4 to 0.6 J/m², and leave those figures nearly as they are. Only 16 of the listed crystals were compared, so the rest are unchecked, as are films of Sb, Bi and compounds.", "properties": {"work of adhesion": {"bar": "missed, with an error in a change of 0.73 J/m² where at most 0.45 was allowed, and 73% of signs right where 80% were needed", "least_change_taken_as_resolved": "0.8 J/m²"}}, "failed": {"a work of adhesion's change between two substrates": "an error in a change of 0.68 J/m², against a bar of 0.45 and 0.60 for predicting no change"}}, "work_of_adhesion_J_per_m2": 0.74, "work_to_part_J_per_m2": 0.74, "work_to_part_before_sides_relax_J_per_m2": 0.97, "work_to_part_by_PET_MAD_J_per_m2": 0.42, "given_back_as_sides_relax_J_per_m2": {"film": 0.12, "ceramic": 0.12}, "contact_angle_degrees": 140, "metal_surface_energy_J_per_m2": 3.21, "ceramic_surface_energy_mean_of_both_faces_J_per_m2": 1.01, "first_layer_above_highest_ceramic_atom_angstrom": 2.55, "first_layer_to_nearest_ceramic_atom": {"Re–O": {"least_angstrom": 2.43, "mean_angstrom": 2.85, "film_atoms": 10, "film_atoms_near_the_least": 4, "near_means_within_angstrom": 0.35}, "Re–Al": {"least_angstrom": 2.9, "mean_angstrom": 3.24, "film_atoms": 10, "film_atoms_near_the_least": 6, "near_means_within_angstrom": 0.35}}, "in_the_top_angstrom_of_a_cell_of_the_bare_face": "2 O and 2 Al", "area_angstrom2": 65.2, "film_principal_strains": [0.0618, -0.0641], "angle_as_laid_between_film_shortest_in_plane_bond_and_face_shortest_repeat_degrees": 25.8, "k_mesh": [5, 2, 1], "electron_barrier_with_HSE06_edges_eV": 2.6, "ceramic_HSE06_gap_on_its_mesh_eV": 6.62, "barrier_range_over_the_middle_atoms_eV": 0.26, "barrier_definition": "The bulk's HSE06 conduction edge, lined up on the electrostatic potential at the slab's middle atoms, less the slab's r²SCAN+rVV10 Fermi level. The range is the span of those atoms' line-ups. That span is between single sites of a thin, relaxed slab, and isn't the mean's error. In 173 test designs the innermost atoms alone moved the mean by at most about 0.25 eV.", "bulk_HSE06_and_r2SCAN_edges_seconds_on_16_CPUs": 48, "crystals": ["Al₂O₃ is indexed in C2/m, with a = 11.780 Å, b = 2.905 Å, c = 5.611 Å, β = 104.1°, as DFT relaxed it. It started from the Crystallography Open Database's entry 1200005, which PET-MAD relaxed first."], "structure_relaxed_by_PET_MAD": {"cell_angstrom": [[0.0, 5.611, 0.0], [-11.619, 0.0, 0.0], [0.0, 0.0, 29.828]], "elements": ["O", "O", "O", "O", "O", "O", "O", "O", "Al", "Al", "Al", "Al", "Al", "Al", "Al", "Al", "O", "O", "O", "O", "O", "O", "O", "O", "Al", "Al", "Al", "Al", "Al", "Al", "Al", "Al", "O", "O", "O", "O", "O", "O", "O", "O", "O", "O", "O", "O", "O", "O", "O", "O", "Al", "Al", "Al", "Al", "Al", "Al", "Al", "Al", "O", "O", "O", "O", "O", "O", "O", "O", "Al", "Al", "Al", "Al", "Al", "Al", "Al", "Al", "O", "O", "O", "O", "O", "O", "O", "O", "Re", "Re", "Re", "Re", "Re", "Re", "Re", "Re", "Re", "Re", "Re", "Re", "Re", "Re", "Re", "Re", "Re", "Re", "Re", "Re", "Re", "Re", "Re", "Re", "Re", "Re", "Re", "Re", "Re", "Re", "Re", "Re", "Re", "Re", "Re", "Re", "Re", "Re", "Re", "Re"], "positions_angstrom": [[-8.714, 2.686, 5.5], [-5.81, 2.686, 5.5], [-2.905, 2.686, 5.5], [0.0, 2.686, 5.5], [-8.714, 0.238, 5.529], [-5.81, 0.238, 5.529], [-2.905, 0.238, 5.529], [0.0, 0.238, 5.529], [-7.262, 1.467, 5.748], [-4.357, 1.467, 5.748], [-1.452, 1.467, 5.748], [-10.167, 1.467, 5.748], [-8.715, 4.261, 6.349], [-5.81, 4.261, 6.349], [-2.905, 4.261, 6.349], [-0.0, 4.261, 6.349], [-7.262, 4.24, 7.364], [-4.357, 4.24, 7.364], [-1.453, 4.24, 7.364], [-10.167, 4.24, 7.364], [-7.262, 1.496, 7.562], [-4.357, 1.496, 7.562], [-1.453, 1.496, 7.562], [-10.167, 1.496, 7.562], [-8.715, 1.459, 8.522], [-5.81, 1.459, 8.522], [-2.905, 1.459, 8.522], [-0.0, 1.459, 8.522], [-7.262, 4.338, 9.262], [-4.357, 4.338, 9.262], [-1.452, 4.338, 9.262], [-10.167, 4.338, 9.262], [-8.714, 5.516, 9.298], [-5.81, 5.516, 9.298], [-2.905, 5.516, 9.298], [0.0, 5.516, 9.298], [-8.714, 2.982, 9.436], [-5.81, 2.982, 9.436], [-2.905, 2.982, 9.436], [0.0, 2.982, 9.436], [-7.254, 4.171, 11.218], [-4.368, 4.16, 11.214], [-1.461, 4.158, 11.209], [-10.155, 4.166, 11.212], [-7.254, 1.646, 11.336], [-4.367, 1.636, 11.344], [-1.46, 1.639, 11.332], [-10.156, 1.649, 11.34], [-8.708, 2.824, 11.355], [-5.809, 2.821, 11.357], [-2.909, 2.812, 11.354], [-0.001, 2.815, 11.35], [-7.242, 0.093, 12.13], [-4.375, 0.076, 12.132], [-1.461, 0.08, 12.116], [-10.153, 0.088, 12.12], [-8.692, 0.071, 13.119], [-5.811, 0.052, 13.161], [-2.92, 0.028, 13.111], [0.001, 0.05, 13.086], [-8.693, 2.937, 13.265], [-5.812, 2.914, 13.272], [-2.92, 2.896, 13.259], [-0.003, 2.92, 13.237], [-7.256, 2.939, 14.258], [-4.36, 2.837, 14.247], [-1.452, 2.883, 14.219], [-10.169, 2.899, 14.215], [-8.724, 0.109, 14.959], [-5.8, 0.077, 15.058], [-2.903, 0.044, 14.953], [0.001, 0.078, 14.937], [-7.243, 1.402, 15.146], [-4.348, 1.264, 15.109], [-1.451, 1.31, 15.032], [-10.174, 1.326, 15.043], [-7.259, 4.498, 15.157], [-4.371, 4.359, 15.16], [-1.447, 4.442, 15.087], [-10.172, 4.455, 15.064], [-2.226, 5.387, 17.736], [-2.272, 2.587, 17.732], [-4.545, 1.027, 17.599], [-4.55, 3.844, 17.571], [-7.033, 1.811, 17.531], [-9.339, 0.27, 17.766], [-7.04, 4.637, 17.535], [-9.304, 3.072, 17.739], [-11.592, 1.437, 17.697], [-11.587, 4.209, 17.707], [-1.535, 1.197, 19.871], [-1.54, 3.981, 19.883], [-3.86, 2.353, 19.82], [-3.861, 5.154, 19.782], [-6.194, 3.336, 19.667], [-8.47, 1.714, 19.842], [-6.203, 0.531, 19.712], [-8.473, 4.514, 19.842], [-10.826, 2.837, 19.885], [-10.849, 0.014, 19.895], [-2.308, 5.329, 22.103], [-2.308, 2.523, 22.103], [-4.632, 0.84, 22.103], [-4.632, 3.646, 22.103], [-6.956, 1.962, 22.103], [-9.28, 0.279, 22.103], [-6.956, 4.768, 22.103], [-9.28, 3.084, 22.103], [-11.604, 1.401, 22.103], [-11.604, 4.207, 22.103], [-1.534, 1.214, 24.328], [-1.534, 4.02, 24.328], [-3.858, 2.336, 24.328], [-3.858, 5.142, 24.328], [-6.181, 3.458, 24.328], [-8.505, 1.775, 24.328], [-6.181, 0.653, 24.328], [-8.505, 4.581, 24.328], [-10.829, 2.897, 24.328], [-10.829, 0.092, 24.328]]}, "structure_relaxed_by_DFT": {"cell_angstrom": [[0.0, 5.611, 0.0], [-11.619, 0.0, 0.0], [0.0, 0.0, 29.828]], "elements": ["O", "O", "O", "O", "O", "O", "O", "O", "Al", "Al", "Al", "Al", "Al", "Al", "Al", "Al", "O", "O", "O", "O", "O", "O", "O", "O", "Al", "Al", "Al", "Al", "Al", "Al", "Al", "Al", "O", "O", "O", "O", "O", "O", "O", "O", "O", "O", "O", "O", "O", "O", "O", "O", "Al", "Al", "Al", "Al", "Al", "Al", "Al", "Al", "O", "O", "O", "O", "O", "O", "O", "O", "Al", "Al", "Al", "Al", "Al", "Al", "Al", "Al", "O", "O", "O", "O", "O", "O", "O", "O", "Re", "Re", "Re", "Re", "Re", "Re", "Re", "Re", "Re", "Re", "Re", "Re", "Re", "Re", "Re", "Re", "Re", "Re", "Re", "Re", "Re", "Re", "Re", "Re", "Re", "Re", "Re", "Re", "Re", "Re", "Re", "Re", "Re", "Re", "Re", "Re", "Re", "Re", "Re", "Re"], "positions_angstrom": [[-8.714, 2.686, 5.5], [-5.81, 2.686, 5.5], [-2.905, 2.686, 5.5], [0.0, 2.686, 5.5], [-8.714, 0.238, 5.529], [-5.81, 0.238, 5.529], [-2.905, 0.238, 5.529], [0.0, 0.238, 5.529], [-7.262, 1.467, 5.748], [-4.357, 1.467, 5.748], [-1.452, 1.467, 5.748], [-10.167, 1.467, 5.748], [-8.715, 4.261, 6.349], [-5.81, 4.261, 6.349], [-2.905, 4.261, 6.349], [-0.0, 4.261, 6.349], [-7.262, 4.24, 7.364], [-4.357, 4.24, 7.364], [-1.453, 4.24, 7.364], [-10.167, 4.24, 7.364], [-7.262, 1.496, 7.562], [-4.357, 1.496, 7.562], [-1.453, 1.496, 7.562], [-10.167, 1.496, 7.562], [-8.715, 1.459, 8.522], [-5.81, 1.459, 8.522], [-2.905, 1.459, 8.522], [-0.0, 1.459, 8.522], [-7.262, 4.338, 9.262], [-4.357, 4.338, 9.262], [-1.452, 4.338, 9.262], [-10.167, 4.338, 9.262], [-8.714, 5.516, 9.298], [-5.81, 5.516, 9.298], [-2.905, 5.516, 9.298], [0.0, 5.516, 9.298], [-8.714, 2.982, 9.436], [-5.81, 2.982, 9.436], [-2.905, 2.982, 9.436], [0.0, 2.982, 9.436], [-7.256, 4.168, 11.201], [-4.366, 4.159, 11.196], [-1.461, 4.159, 11.196], [-10.157, 4.164, 11.196], [-7.258, 1.642, 11.314], [-4.368, 1.633, 11.313], [-1.461, 1.636, 11.311], [-10.156, 1.642, 11.318], [-8.71, 2.819, 11.367], [-5.81, 2.816, 11.366], [-2.912, 2.808, 11.363], [-0.001, 2.81, 11.36], [-7.252, 0.092, 12.118], [-4.373, 0.079, 12.115], [-1.464, 0.082, 12.115], [-10.154, 0.086, 12.116], [-8.695, 0.062, 13.104], [-5.812, 0.053, 13.122], [-2.927, 0.04, 13.091], [0.001, 0.05, 13.066], [-8.697, 2.931, 13.249], [-5.811, 2.911, 13.252], [-2.927, 2.896, 13.239], [-0.0, 2.915, 13.22], [-7.255, 2.926, 14.248], [-4.363, 2.855, 14.245], [-1.455, 2.891, 14.202], [-10.172, 2.891, 14.211], [-8.72, 0.096, 14.95], [-5.805, 0.078, 14.988], [-2.907, 0.054, 14.937], [-0.006, 0.078, 14.908], [-7.24, 1.381, 15.113], [-4.364, 1.28, 15.107], [-1.457, 1.32, 15.008], [-10.172, 1.315, 15.028], [-7.248, 4.487, 15.143], [-4.378, 4.387, 15.132], [-1.456, 4.456, 15.043], [-10.176, 4.444, 15.063], [-2.236, 5.372, 17.773], [-2.266, 2.58, 17.769], [-4.529, 0.971, 17.584], [-4.582, 3.773, 17.628], [-6.989, 1.845, 17.581], [-9.316, 0.282, 17.778], [-7.025, 4.654, 17.556], [-9.294, 3.06, 17.774], [-11.606, 1.407, 17.755], [-11.589, 4.197, 17.759], [-1.551, 1.145, 19.863], [-1.551, 3.938, 19.871], [-3.884, 2.284, 19.792], [-3.885, 5.095, 19.792], [-6.199, 3.328, 19.716], [-8.488, 1.678, 19.826], [-6.2, 0.522, 19.688], [-8.485, 4.487, 19.813], [-10.834, 2.8, 19.873], [-10.854, -0.016, 19.872], [-2.296, 5.365, 22.098], [-2.296, 2.559, 22.098], [-4.62, 0.876, 22.098], [-4.62, 3.682, 22.098], [-6.944, 1.998, 22.098], [-9.268, 0.315, 22.098], [-6.944, 4.804, 22.098], [-9.268, 3.12, 22.098], [-11.592, 1.437, 22.098], [-11.592, 4.243, 22.098], [-1.522, 1.25, 24.323], [-1.522, 4.056, 24.323], [-3.846, 2.372, 24.323], [-3.846, 5.178, 24.323], [-6.17, 3.494, 24.323], [-8.494, 1.811, 24.323], [-6.17, 0.689, 24.323], [-8.494, 4.617, 24.323], [-10.817, 2.933, 24.323], [-10.817, 0.128, 24.323]]}, "run_times": ["search of a film's placings with PET-MAD (120 atoms): 82 s on 16 vCPUs (AMD EPYC).", "r²SCAN+rVV10 relaxation of a slab, 5 runs (40 to 120 atoms): 42 to 236 s each on 16 vCPUs (AMD EPYC, Intel Xeon).", "r²SCAN+rVV10 levels of a slab (120 atoms): 234 s on 16 vCPUs (AMD EPYC)."]}